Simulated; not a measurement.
{"material": "amorphous C₇₂Si₂₁H₇ at 1.979 g/cm³", "nominal_atomic_percent": {"C": 72.0, "H": 7.0, "Si": 21.0}, "how_its_cells_were_made": "Learned potentials (NEPs) cooled 6 melts of about 105 atoms (starting temperature 3700 to 4000 K) at 32 to 140 K/ps, at the stated density. Of several coolings of each, the amorphous one of lowest energy was annealed by the learned potential PET-MAD. The amorphous ones were 6 from NEP89. VASP, in r²SCAN+rVV10 without spin, then relaxed each glass's atoms at 0 K. Springs hindered gas molecules from forming while it was hot. The density is an input. So fast a quench leaves far more dangling bonds than a real film has, and the composition may really crystallise or unmix.", "cell": "Number 1 of 6. One cell's values scatter about the glass's.", "atoms_in_the_cell": {"C": 76, "H": 8, "Si": 22}, "structure": {"method": "A learned potential's quench, last relaxed in r²SCAN+rVV10 by our DFT code.", "cubic_cell_side_angstrom": 10.889, "positions_angstrom": {"C": [[5.06, 8.39, 4.76], [8.21, 9.16, 2.12], [1.28, 0.99, 2.14], [7.35, 5.94, 7.13], [0.08, 8.86, 10.5], [6.58, 8.72, 7.6], [8.06, 8.97, 3.46], [6.5, 0.84, 2.86], [4.14, 9.29, 4.97], [3.19, 1.89, 9.49], [3.56, 5.16, 1.86], [10.77, 6.51, 3.87], [1.47, 4.55, 5.27], [8.63, 5.42, 6.6], [3.77, 9.55, 8.64], [1.65, 6.87, 10.36], [0.18, 0.12, 7.34], [9.72, 9.15, 0.15], [1.57, 1.63, 4.43], [0.81, 10.12, 6.38], [2.21, 5.02, 1.72], [3.53, 1.39, 5.97], [10.09, 7.67, 3.49], [1.94, 0.96, 0.9], [0.89, 2.89, 8.9], [3.65, 2.6, 8.23], [8.48, 1.12, 1.16], [0.5, 9.51, 9.3], [1.15, 1.29, 10.7], [10.78, 1.19, 2.25], [8.68, 7.56, 5.42], [0.65, 7.57, 1.59], [10.67, 1.46, 7.11], [2.1, 1.04, 3.27], [4.48, 10.55, 8.21], [8.5, 0.62, 9.58], [1.64, 9.11, 6.75], [10.62, 2.24, 5.94], [0.2, 1.76, 4.6], [10.02, 0.9, 9.42], [7.79, 0.89, 10.76], [1.8, 1.92, 9.63], [0.88, 7.83, 0.25], [2.22, 3.48, 5.87], [9.94, 1.13, 1.08], [10.83, 10.64, 8.71], [0.09, 4.6, 5.32], [6.1, 0.65, 4.25], [0.6, 4.03, 9.9], [10.22, 1.41, 3.51], [5.83, 7.33, 4.88], [5.55, 0.8, 1.82], [10.4, 8.13, 2.19], [8.99, 4.07, 6.61], [10.62, 1.14, 10.76], [3.35, 0.93, 0.78], [4.0, 1.26, 10.47], [7.8, 10.83, 8.46], [2.44, 2.19, 5.44], [7.29, 9.66, 8.18], [8.81, 1.2, 3.63], [7.91, 1.12, 2.5], [10.48, 2.12, 8.45], [7.05, 0.68, 5.27], [9.42, 8.82, 1.47], [2.17, 7.12, 9.14], [3.47, 0.72, 3.19], [9.32, 6.35, 5.75], [4.13, 0.71, 1.97], [5.13, 0.69, 7.68], [4.09, 1.63, 7.19], [8.98, 8.17, 4.19], [10.37, 5.85, 4.99], [10.18, 3.61, 5.98], [3.98, 7.02, 7.01], [8.38, 0.9, 4.9]], "H": [[9.7, 2.87, 8.43], [8.99, 9.65, 10.44], [0.67, 10.35, 5.33], [7.4, 9.6, 1.54], [9.12, 0.78, 5.67], [9.87, 5.59, 0.59], [7.17, 9.32, 3.95], [4.04, 5.47, 2.79]], "Si": [[4.67, 6.02, 5.54], [4.75, 4.15, 8.68], [2.49, 6.1, 4.7], [3.09, 5.86, 8.17], [7.63, 3.06, 7.4], [6.02, 4.57, 6.79], [5.61, 7.14, 10.34], [7.07, 7.56, 6.26], [5.88, 1.27, 0.08], [7.88, 3.89, 9.61], [2.02, 8.86, 8.53], [1.32, 6.25, 2.74], [2.89, 8.12, 5.88], [6.96, 5.89, 8.97], [9.91, 4.5, 10.47], [4.91, 8.08, 8.29], [2.24, 3.71, 7.69], [4.32, 5.2, 0.14], [4.33, 0.25, 4.7], [1.9, 5.05, 10.78], [6.86, 0.9, 7.15], [5.94, 3.58, 10.73]]}}, "density": {"method": "It's an input.", "g_per_cm3": 1.98}, "pressure": {"method": "The static pressure at that density, in r²SCAN+rVV10 by our DFT code.", "known_error": "It was within 1.5 GPa of VASP's in 19 films. It depends on the quench, and isn't a prediction of a deposited film's stress.", "gpa": 2.4}, "thermal_conductivity": {"method": "Calculated by the harmonic theory of Allen and Feldman, in r²SCAN+rVV10 without spin, by our plane-wave PAW DFT code. That relaxed the cell's atoms again at its volume, to 0.003 eV/Å, and found its force constants by perturbation theory, at 500 eV and the k-point (¼, ¼, ¼). They were interpolated to 4×4×4 wavevectors. The long-ranged forces of the Born charges are left out in this cell, where the filled and empty levels at that k-point, which may be a defect's, lie within 0.5 eV, and the levels there are smeared by 0.05 eV. A mode's diffusivity sums its couplings to the others by the heat flux, and we gave that sum's delta function a Gaussian's standard deviation of 2.1 meV, which is four spacings of the lower half of the modes. The modes have Bose–Einstein statistics, and the structure is frozen at every temperature. Anharmonicity, the long free paths of sound waves, any electrons' heat and a film's interfaces are left out.", "known_error": "It failed its check, and can read far too low. For 17 films of silicon nitride, silicon and carbon at room temperature, it gave a median 0.7 of the measured value, and 0.4 to 1.0 for eight in ten. It told them apart no better than one constant does. Hydrogenated silicon came out at a third of the measured value, and a bulk diamond-like carbon at under a tenth. Three carbon films read 0.8 to 1.5 at room temperature, and 0.4 to 0.9 at 100 K.", "at_300_k_w_per_m_k": 1.0, "along_x_y_and_z_at_300_k_w_per_m_k": [1.21, 0.68, 1.11], "by_temperature_w_per_m_k": {"100 K": 0.367, "150 K": 0.585, "200 K": 0.761, "250 K": 0.896, "300 K": 1.0, "400 K": 1.15, "500 K": 1.24, "600 K": 1.3}}, "run_times": ["r²SCAN+rVV10 relaxation, perturbation theory and Allen–Feldman sums in our DFT code (106 atoms): 480 s on 16 vCPUs (AMD EPYC)."]}